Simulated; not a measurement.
{"formula": "Ag2CdSiS4", "space_group": "Pmn2_1", "property": "dielectric response", "method": {"name": "r²SCAN perturbation theory, at 0 K", "program": "dft", "known_error": "In our tests against measurements, in r²SCAN, electronic permittivities over 5, in transition metals' compounds, were typically 16% too high (12 crystals), and static ones under 20 in those compounds were 13% off (10, mostly measured at room temperature)."}, "notes": ["The indices and the reflectance, at normal incidence, hold well below the gap and above the vibrations, and the polarisability is by Clausius and Mossotti's relation. A single permittivity is a mean over directions, and the single index and the reflectance follow from the mean electronic permittivity. The principal indices are listed lowest first, and the birefringence is their spread.", "Tensors have x along a and y in the plane of a and b, and a Born tensor is that of the atom at its site's listed position, with a row for each direction of the field. An element's sites are numbered in the structure's order.", "The listed frequencies are harmonic, at Γ and transverse, with each degenerate set given once. Stability away from Γ wasn't calculated.", "The static permittivity is for a cell that keeps its shape, so it leaves out any part from a piezoelectric strain.", "The remaining notes are on the crystal's structure and ground state.", "r²SCAN puts Cu's and Ag's filled d levels too high, so such a compound's gap is typically 0.6 to 1.1 eV too narrow, and can close."], "values": {"static_permittivity": 8.79, "electronic_permittivity": 5.78, "ionic_permittivity": 3.01, "refractive_index": 2.4, "principal_refractive_indices": [2.362, 2.402, 2.447], "birefringence": 0.085, "reflectance_below_the_gap": 0.17, "electronic_polarisability_Å3_per_formula_unit": 26.1, "static_permittivity_tensor": [[9.31, 0, 0], [0, 8.08, 0], [0, 0, 8.97]], "electronic_permittivity_tensor": [[5.58, 0, 0], [0, 5.77, 0], [0, 0, 5.99]], "born_charges_e": [{"site": "Ag", "mean": 1.04, "tensor": [[0.92, -0.04, -0.02], [-0.01, 1.14, -0.02], [0, 0, 1.07]]}, {"site": "Cd", "mean": 2.28, "tensor": [[2.5, 0, 0], [0, 1.95, 0.06], [0, -0.16, 2.4]]}, {"site": "Si", "mean": 2.9, "tensor": [[2.94, 0, 0], [0, 2.66, -0.05], [0, 0.12, 3.11]]}, {"site": "S1", "mean": -1.82, "tensor": [[-1.12, 0, 0], [0, -2.4, -0.6], [0, -0.63, -1.94]]}, {"site": "S2", "mean": -1.85, "tensor": [[-1.14, 0, 0], [0, -1.42, 0.31], [0, 0.28, -3.01]]}, {"site": "S3", "mean": -1.8, "tensor": [[-2.51, -0.37, 0.27], [-0.3, -1.53, 0.26], [0.32, 0.22, -1.35]]}], "infrared_active_frequencies_cm-1": [37, 38, 45, 48, 53, 63, 73, 73, 77, 86, 92, 139, 149, 159, 174, 189, 218, 223, 225, 232, 254, 266, 271, 276, 285, 286, 293, 299, 391, 393, 479, 493, 502, 511, 519], "permittivity_that_each_adds": [0.02, 0.1, 0.0, 0.02, 0.0, 0.0, 0.02, 0.0, 0.0, 0.05, 0.05, 0.74, 0.45, 0.47, 0.04, 0.0, 0.01, 0.01, 0.03, 0.0, 0.08, 0.03, 0.04, 0.0, 0.06, 0.01, 0.07, 0.01, 0.0, 0.0, 0.25, 0.25, 0.02, 0.06, 0.12], "other_optical_frequencies_cm-1": [32, 45, 48, 71, 169, 179, 221, 247, 276, 491], "highest_polar_longitudinal_frequency_cm-1": 542}, "structure": {"cell": {"a": 7.648, "b": 7.045, "c": 6.606}, "sites": [["Ag", "4b", 0.2397, 0.173, 0], ["Cd", "2a", 0, 0.3633, 0.4814], ["Si", "2a", 0, 0.6766, 0.9834], ["S", "2a", 0, 0.3945, 0.8679], ["S", "2a", 0, 0.6815, 0.3057], ["S", "4b", 0.2263, 0.8279, 0.88]], "relaxed_in": "r²SCAN", "starting_structure": "a calculated one from the Materials Cloud three-dimensional crystals database, as copied in the data set Massive Atomic Diversity"}, "ground_state": {"method": "r²SCAN", "program": "dft", "energy_above_hull_meV_per_atom": 0, "magnetic_order": "none"}, "notes_on_the_results": {"notes": ["Of the 3.01 that the ions add to the mean permittivity, 0.74 comes from the vibration at 139 cm⁻¹ (kinetic energy 55% S, 17% Cd, 17% Ag and 11% Si), 0.47 from that at 159 cm⁻¹ (52% S, 18% Ag, 17% Si and 12% Cd) and 0.45 from that at 149 cm⁻¹ (47% S, 21% Si, 18% Ag and 14% Cd). The lowest vibration that adds 0.1 or more is at 38 cm⁻¹ (45% Cd, 42% Ag and 12% S), and adds 0.10. The polar vibrations' mean frequency, weighted by what each adds and taken over inverse squares, is 127 cm⁻¹. That leaves out those under 38 cm⁻¹, which together add only 0.02.", "The lowest optical vibration's kinetic energy is 88% Ag and 12% S, and the highest one's 64% Si and 36% S."]}, "run_times": {"this_property": ["r²SCAN DFPT Γ-point phonons, permittivity and Born charges with their ground state (16 atoms, 48 k-points, 384-point k-mesh for the field's response in a reduced basis): 7.0 min on 16 vCPUs (AMD EPYC)."]}}